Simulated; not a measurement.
{"formula": "Cs2Li2PuS4", "space_group": "C2/m", "property": "electric field gradients and quadrupole couplings", "method": {"name": "r²SCAN+rVV10", "program": "dft", "known_error": "In our tests on 74 crystals, none a known magnet or with a U, 83 quadrupole couplings lay typically 10% from the measured ones, but small ones can be far off, and in four salts with nearly degenerate d orbitals Fe's Mössbauer splittings were mostly 1.6 to 3 times too large."}, "notes": ["The gradients are for atoms at rest. Vzz is the tensor's principal value of largest size. A coupling is the size of eQVzz/h, for the isotope's tabulated quadrupole moment Q (Stone, IAEA, INDC(NDS)-0833, 2021). A site's number counts its element's sites in the structure's order.", "Spin–orbit coupling is left out, which can move the gradients at and beside Pu. In our tests it moved some heavy elements' by next to nothing, and Bi's in Bi₂Se₃ by over half.", "The gradients are those of the magnetic state, whose order, uneven filling of the orbitals or slight distortion can give a site a gradient or an asymmetry that the structure's symmetry forbids. Where it makes a site's atoms differ, the largest is given. An NQR line leaves out the hyperfine field of that order, which would split it.", "The remaining notes are on the crystal's structure and ground state.", "A partly filled 5f shell has several states in r²SCAN, and a calculation can end in one that is up to 0.1 eV per atom above the lowest, with another gap and another ranking of the magnetic orders.", "r²SCAN puts the filled 5f levels of plutonium too high and the empty ones too low, so the real gap may be much wider than r²SCAN's.", "With spin–orbit coupling a gap in r²SCAN+rVV10 is usually too narrow, so it needn't be nearer the real one than the gap without.", "r²SCAN+rVV10 can choose the wrong magnetic order, or give one to a crystal that really has none."], "caution": "Some of these results are doubtful; see the notes after them.", "structure": {"cell": {"a": 14.944, "b": 4.147, "c": 7.87, "beta": 108.49}, "sites": [["Cs", "4i", 0.14, 0, 0.5625], ["Li", "4i", 0.3198, 0, 0.015], ["Pu", "2a", 0, 0, 0], ["S", "4i", 0.1887, 0, 0.1458], ["S", "4i", 0.4824, 0, 0.2143]], "relaxed_in": "r²SCAN+rVV10", "starting_structure": "a calculated one from the Alexandria database"}, "values": {"sites": {"Cs": {"Vzz_1e21_V_per_m2": -7.99, "asymmetry": 0.02, "isotope": "133Cs", "quadrupole_coupling_size_MHz": 0.662, "highest_NQR_line_MHz": 0.142}, "Li": {"Vzz_1e21_V_per_m2": 0.057, "asymmetry": 0.84, "Vzz_axis": "at 60° to its shortest bond (to S)", "isotope": "7Li", "quadrupole_coupling_size_MHz": 0.056, "highest_NQR_line_MHz": 0.031}, "Pu": {"Vzz_1e21_V_per_m2": null}, "S1": {"Vzz_1e21_V_per_m2": 0.56, "asymmetry": 0.99, "isotope": "33S", "quadrupole_coupling_size_MHz": 0.939, "highest_NQR_line_MHz": 0.54}, "S2": {"Vzz_1e21_V_per_m2": -1.77, "asymmetry": 0.22, "isotope": "33S", "quadrupole_coupling_size_MHz": 2.96, "highest_NQR_line_MHz": 1.49}}}, "ground_state": {"method": "r²SCAN+rVV10", "program": "dft", "energy_above_hull_meV_per_atom": 0, "magnetic_order": "ferromagnetic", "kind_of_order_is_decided_in_this_method": false}, "notes_on_the_results": {"notes": ["In 10²¹ V/m², Vzz comes out as +24.2 (asymmetry 0.55) at Pu. That isn't given as a value, since the f shell may be partly filled, and this calculation can't be relied on for which of its orbitals are filled.", "Where the asymmetry is near 1, Vzz's sign and axis say little.", "The remaining notes are on the crystal's structure and ground state.", "The ground state's moments on plutonium are the spins alone, without the orbital moments that spin–orbit coupling brings. The real moments on plutonium, and their order, may be quite different, or they may vanish.", "The magnetic order is undecided, since the lowest states are too close to rank with confidence."]}, "run_times": {"this_property": ["r²SCAN+rVV10 single point with electric field gradients (9 atoms, 216 k-points, spin-polarised): 62 s on 16 vCPUs (Intel Xeon)."]}}